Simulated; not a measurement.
{"formula": "Ba2AuN", "space_group": "R-3m", "property": "dielectric response", "method": {"name": "r²SCAN perturbation theory for the field, and r²SCAN+rVV10 finite displacements for the vibrations, at 0 K", "program": "dft"}, "notes": ["In our tests on crystals that have gaps under 1.5 eV and no Pb or Bi, the electronic permittivity was up to 40% off.", "The indices and the reflectance, at normal incidence, hold well below the gap and above the vibrations, and the polarisability is by Clausius and Mossotti's relation. A single permittivity is a mean over directions, and the single index and the reflectance follow from the mean electronic permittivity. The principal indices are listed lowest first, and the birefringence is their spread.", "Tensors have x along a and y in the plane of a and b, and a Born tensor is that of the atom at its site's listed position, with a row for each direction of the field.", "The listed frequencies are harmonic, at Γ and transverse, with each degenerate set given once. Stability away from Γ wasn't calculated.", "The values leave out spin–orbit coupling."], "caution": "Some of these results are doubtful; see the notes after them.", "structure": {"cell": {"a": 4.027, "c": 23.524}, "sites": [["Ba", "6c", 0, 0, 0.23], ["Au", "3a", 0, 0, 0], ["N", "3b", 0, 0, 0.5]], "relaxed_in": "r²SCAN+rVV10", "starting_structure": "a calculated one from the Alexandria database"}, "values": {"static_permittivity": 30.4, "electronic_permittivity": 11.2, "ionic_permittivity": 19.2, "refractive_index": 3.35, "principal_refractive_indices": [3.343, 3.355, 3.355], "birefringence": 0.012, "reflectance_below_the_gap": 0.292, "electronic_polarisability_Å3_per_formula_unit": 20.3, "static_permittivity_tensor": [[37.3, 0, 0], [0, 37.3, 0], [0, 0, 16.7]], "electronic_permittivity_tensor": [[11.3, 0, 0], [0, 11.3, 0], [0, 0, 11.2]], "born_charges_e": [{"site": "Ba", "mean": 2.56, "tensor": [[2.67, 0, 0], [0, 2.67, 0], [0, 0, 2.34]]}, {"site": "Au", "mean": -0.96, "tensor": [[-0.86, 0, 0], [0, -0.86, 0], [0, 0, -1.15]]}, {"site": "N", "mean": -4.16, "tensor": [[-4.48, 0, 0], [0, -4.48, 0], [0, 0, -3.52]]}], "infrared_active_frequencies_cm-1": [56, 82, 168, 344], "permittivity_that_each_adds": [1.33, 0.67, 16.0, 1.18], "other_optical_frequencies_cm-1": [71, 146], "highest_polar_longitudinal_frequency_cm-1": 395}, "ground_state": {"method": "r²SCAN+rVV10", "program": "dft", "energy_above_hull_meV_per_atom": 39, "magnetic_order": "none"}, "notes_on_the_results": {"notes": ["The least direct gap is only 0.70 eV in r²SCAN+rVV10, whose gaps are usually too narrow, so the electronic permittivity and the figures that grow with it may be too large. In our tests r²SCAN's ε∞ was 7% above measurement in GaAs, but 29% in Cu₂O, whose band edge has d states.", "Of the 19.2 that the ions add to the mean permittivity, 16.0 comes from the vibration at 168 cm⁻¹ (kinetic energy 96% N). The lowest vibration that adds 0.1 or more is at 56 cm⁻¹ (59% Au and 39% Ba), and adds 1.33. The polar vibrations' mean frequency, weighted by what each adds and taken over inverse squares, is 132 cm⁻¹.", "The lowest optical vibration's kinetic energy is 59% Au and 39% Ba, and the highest one's 97% N.", "The structure's symmetry forbids piezoelectricity.", "The remaining notes are on the crystal's structure and ground state.", "At its size, the gap in r²SCAN+rVV10 is typically 20 to 40% too narrow, by our tests, and can be under half the real one."], "on_the_method": {"known_error": "In our tests against measurements, in r²SCAN, electronic permittivities over 5, in transition metals' compounds, were typically 16% too high (12 crystals), and static ones from 20 to 40 were 16% off (20, mostly measured at room temperature)."}}, "run_times": {"this_property": ["r²SCAN+rVV10 finite-difference Γ-point phonons with their ground state (4 atoms, 392 k-points): 23 s on 16 vCPUs (AMD EPYC).", "r²SCAN DFPT permittivity and Born charges with their ground state (4 atoms, 392 k-points, 2,646-point k-mesh for the density and further k-points of its own for the field's response): 24 s on 16 vCPUs (AMD EPYC).", "Together these used 13 vCPU-minutes."]}}